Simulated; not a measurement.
{"formula": "CeFeRhSi2", "space_group": "I-4m2", "property": "orbital make-up of the electronic states", "method": {"name": "r²SCAN, with Löwdin's projections of the states", "program": "our DFT code", "known_error": "In our tests on 61 crystals, our DFT code and VASP agreed within 0.05 eV on a centre and 1 point on a share nine times in ten, but another choice of orbitals often changes a share by 10 to 60% of itself, and typically moves a centre by 0.1 eV, or by 0.3 for an early metal's d and 0.7 for a metal's p."}, "notes": ["Our DFT code projects the states on free atoms' orbitals, made orthogonal by Löwdin's method, and our own script averages over energy, so counts and shares are approximate.", "A shell's centre is the mean energy of the middle 80% of its filled states, over all its element's atoms, and its marks are the means around their 10% and 90% points. Its count includes its share of the bonds, so a formally empty shell has one too.", "Energies are from the Fermi level, and states are counted down to −12 eV, or −17 for Ce 5d and Si 3p. A shell may have gaps between its marks, so its centre is a mean and needn't be a level. Weight in a distant band can pull a mark far out, and the centre too.", "Densities of states are of both spins, and are converged to about 5%, except beside narrow peaks and in dips. Those at the Fermi level are averaged over about 0.1 eV, so beside a steep edge they take in its tail.", "The rest of the states lies in shells that aren't named, such as most elements' outer s, or in no orbital, as between the atoms. Most metals' empty p shells aren't projected on, so their neighbours' counts and shares take in part of that weight.", "The d shell of Ce is wide enough to take in part of the neighbours' states, so its weight in the filled states and at the Fermi level can be too high.", "These states are calculated without spin–orbit coupling, which would split Ce 4f.", "The remaining notes are on the crystal's structure and ground state.", "r²SCAN leaves the 4f electron of trivalent Ce at the Fermi level, which can make an insulator a metal. A partly filled 4f shell has several states in r²SCAN, and a calculation can end in one that is up to 0.1 eV per atom above the lowest. r²SCAN puts the magnetic metals Cr, Fe and Co too low in energy beside many of their compounds, so one that has been made can seem unstable, most of all where that element is among its competing phases.", "r²SCAN can give a metal moments that are too large, or that the real one lacks, and can choose the wrong order."], "caution": "The crystal's structure or ground state is in some doubt; see the notes after the results.", "structure": {"cell": {"a": 4.081, "c": 9.849}, "sites": [["Ce", "2a", 0, 0, 0], ["Fe", "2c", 0, 0.5, 0.25], ["Rh", "2d", 0, 0.5, 0.75], ["Si", "4e", 0, 0, 0.3699]], "relaxed_in": "r²SCAN", "starting_structure": "a calculated one, made by putting other elements into a structure from the Materials Project or the Crystallography Open Database and relaxing it with the learned potential PET-OMat"}, "values": {"filled_shells": {"Ce 5d": {"electrons_per_atom": 2.4, "centre_eV": -2.79, "lower_mark_eV": -7.8, "upper_mark_eV": -0.4}, "Ce 4f": {"electrons_per_atom": 1.1, "centre_eV": -0.49, "lower_mark_eV": -2.5, "upper_mark_eV": -0.1}, "Fe 3d": {"electrons_per_atom": 6.9, "centre_eV": -1.8, "lower_mark_eV": -3.7, "upper_mark_eV": -0.5}, "Rh 4d": {"electrons_per_atom": 8.3, "centre_eV": -3.38, "lower_mark_eV": -5.3, "upper_mark_eV": -1.4}, "Si 3p": {"electrons_per_atom": 2.8, "centre_eV": -3.4, "lower_mark_eV": -5.8, "upper_mark_eV": -1.0}}, "states_at_the_fermi_level_per_eV_per_atom": 0.67, "mean_states_per_eV_per_atom_in_ranges_from_the_fermi_level": {"−1.5 to 0 eV": 0.88, "−0.3 to 0 eV": 0.98, "0 to 0.3 eV": 0.62, "0 to 1.5 eV": 1.9}, "shares_at_the_fermi_level_percent": {"Ce 4f": 40, "Fe 3d": 23, "Ce 5d": 12, "Si 3p": 10, "Rh 4d": 8, "the rest": 8}, "states_at_the_fermi_level_per_eV_per_atom_of_its_element": {"Ce 5d": 0.41, "Ce 4f": 1.33, "Fe 3d": 0.76, "Rh 4d": 0.25, "Si 3p": 0.16}}, "ground_state": {"method": "r²SCAN", "program": "our DFT code", "energy_above_hull_meV_per_atom": 15, "magnetic_order": "antiferromagnetic"}, "notes_on_the_results": {"notes": ["Within 1.5 eV of the Fermi level the density of states, per eV and atom and averaged over about 0.1 eV, is highest (4.34) at +1.35 eV. Within 1.5 eV of the Fermi level it is lowest (0.56) at +0.15 eV.", "The remaining notes are on the crystal's structure and ground state.", "In its magnetic order, a distortion strains the crystal by up to 0.3% and shifts atoms by up to 0.02 Å, which is averaged out in the structure that is given."]}, "run_times": {"this_property": ["Our DFT code, r²SCAN single point with density of states (10 atoms, 10×10×10 k-mesh, 18×18×18 k-mesh for the density of states, spin-polarised): 21 min on 16 vCPUs (Intel Xeon)."]}}